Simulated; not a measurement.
{"title": "The resistivity that dilute Sn adds to RuAl", "method": "Plane-wave PAW DFT in our DFT code, at 570 eV with a Fermi–Dirac smearing of 0.1 eV. In a small cell of 64 sites, r²SCAN relaxed each defect from one or more shaken starts with no symmetry, and the lowest end was searched for lower electronic and magnetic states in each functional but LAK, which is run without spin, and only where r²SCAN finds no moment. A moment that gains under 0.01 eV is dropped. That form, and up to two within 0.2 eV of it, were then relaxed with their symmetry held in a large cell of 216 sites at the crystal's own lattice, which chose between them. The resistivity is that of a lone defect in the infinite metal, to all orders in the large cell's self-consistent potential (on 4×4×4 k-points), and is averaged over its equivalent sites and orientations. One at.% is one defect for each 100 of the crystal's atoms. PBEsol, RPBE and LAK take the same structure, scaled to their own volume of the crystal. It's the cold, dilute limit, with no phonons, clusters or Kondo effect, and with no spin–orbit coupling unless that is named.", "our tests": "In our r²SCAN tests on about ten symmetric defects in six good metals, a denser mesh or a smearing of 0.04 eV changed the resistivity by at most 2%, and a cell of half the size by at most 4% (or 5% for one very weak scatterer). On 28 impurities' places, about twice as many fresh starts of the same kinds found nothing lower by more than about 0.01 eV, but other kinds of start often did. The functionals' spread is no bound on the error. Where H, B, C, N, O, F, P, S, Cl or Ar stands for a host atom, it was also searched from farther off that site. That found a lower form or pair at about one site in five, as their records say. Other guests had that search only in a few roomy hosts. About 600 of the searched sites also had a wider search in VASP, which led to a still lower form or pair at about 4% of them, so some of the rest probably have one too.", "lab check": "This method passed its lab check on elemental metals. The main method differed from the measured residual resistivities of 67 solutes and vacancies, in 12 elemental metals, by 30% on average, where our limit for passing is 35%. The 6 vacancies were off by a factor of 1.6 on average (5 too high), and the 12 solutes in cobalt by a factor of 1.6 on average (11 too low). The worst was a magnetic solute, too low by a factor of 4.9 in r²SCAN, but within a quarter in three other functionals. The main method differed from 6 less certain values, among them Ru's only two, by a factor of 2.3 on average. We found no measurement for Rh, Ir or a compound.", "host": {"formula": "RuAl", "structure": "CsCl type", "space group": "Pm-3m (221)", "a, b and c in r²SCAN, Å": [2.984, 2.984, 2.984]}, "defects": [{"defect": "Sn on the Ru site", "the added resistivity in the dilute limit, in µΩ·cm per at.%, as a mean over directions": {"r²SCAN": 7.12, "PBEsol": 7.21, "RPBE": 7.35, "LAK": 7.1}, "the methods' range, as % of their mean": 3, "that resistivity from the small cell, in r²SCAN": {"relaxed": 6.59, "with the host's atoms left on their sites": 8.26}, "the relaxed defect, in r²SCAN": {"nearest atoms' distances from it, Å (and those of their sites in the perfect crystal)": ["8 Al at 2.79 (2.58)", "6 Ru at 2.89 (2.98)"], "largest move of a host atom, Å": 0.2, "swelling of the crystal at a fixed number of sites, Å³, from the stress": 8.6, "Bader charge, e": -0.47, "host atoms' median Bader charges, e": {"Ru": -2.12, "Al": 2.12}}, "search": {"starts": 1}, "doubts": ["Some of these results are doubtful; see the notes after them."], "notes_on_the_results": {"doubts": ["Its r²SCAN energy of formation is about 0.3 eV lower than in the small cell, and so may not have converged."]}}, {"defect": "Sn on the Al site", "the added resistivity in the dilute limit, in µΩ·cm per at.%, as a mean over directions": {"r²SCAN": 0.257, "PBEsol": 0.262, "RPBE": 0.246, "LAK": 0.242}, "the methods' range, as % of their mean": 8, "that resistivity from the small cell, in r²SCAN": {"relaxed": 0.253, "with the host's atoms left on their sites": 0.293}, "the relaxed defect, in r²SCAN": {"nearest atoms' distances from it, Å (and those of their sites in the perfect crystal)": ["8 Ru at 2.63 (2.58)", "6 Al at 3.02 (2.98)"], "largest move of a host atom, Å": 0.05, "swelling of the crystal at a fixed number of sites, Å³, from the stress": 6.8, "Bader charge, e": 0.6, "host atoms' median Bader charges, e": {"Ru": -2.11, "Al": 2.12}}, "search": {"starts": 1}}], "where it sits": {"about": "Each place's energy over the lowest one's, in eV, with any host atom that it replaces returned to the crystal. Vibrations are left out, and this doesn't say how much dissolves. The energies depend on the host's chemical potentials, and are given at the two outer bounds, where one of its own point defects costs nothing. A compound that forms a second phase first can stop an eV or more short of either. A functional is left out if those defects lack it, or if in it they would form by themselves. A place that is lowest at both bounds is lowest at any composition, and otherwise these don't settle it.", "at the bound that is rich in Ru": {"on the Ru site": {"r²SCAN": 1.68, "PBEsol": 2.05, "RPBE": 1.86}, "on the Al site": {"r²SCAN": 0.0, "PBEsol": 0.0, "RPBE": 0.0}}, "at the bound that is rich in Al": {"on the Ru site": {"r²SCAN": 0.0, "PBEsol": 0.0, "RPBE": 0.0}, "on the Al site": {"r²SCAN": 0.22, "PBEsol": 0.22, "RPBE": 0.22}}, "halfway between those": {"on the Ru site": {"r²SCAN": 0.73, "PBEsol": 0.92, "RPBE": 0.82}, "on the Al site": {"r²SCAN": 0.0, "PBEsol": 0.0, "RPBE": 0.0}}}, "series": ["The resistivity of Sn in place of an atom in conductors for wiring", "The resistivity of foreign atoms on the Ru site of RuAl", "The resistivity of foreign atoms on the Al site of RuAl"], "structures, in r²SCAN": {"crystal": {"primitive vectors, Å": [[2.9836, 0.0, 0.0], [0.0, 2.9836, 0.0], [0.0, 0.0, 2.9836]], "atoms, Å": ["Ru 0 0 0", "Al 1.4918 1.4918 1.4918"], "supercell, in primitive vectors": [[3, 3, 3], [-3, 3, -3], [-3, -3, 3]]}, "Sn on the Ru site": {"place in the crystal, Å": [0.0, 0.0, 0.0], "nearest atoms, from there": ["Sn 0 0 0", "Al 1.609 -1.609 -1.609", "Al -1.609 1.609 1.609", "Al 1.609 1.609 1.609", "Al 1.609 1.609 -1.609", "Al 1.609 -1.609 1.609", "Al -1.609 -1.609 -1.609", "Al -1.609 -1.609 1.609", "Al -1.609 1.609 -1.609", "Ru 2.887 0 0", "Ru -2.887 0 0", "Ru 0 0 2.887", "Ru 0 0 -2.887", "Ru 0 2.887 0", "Ru 0 -2.887 0", "Ru 0 2.996 -2.996", "Ru 0 -2.996 2.996", "Ru 0 -2.996 -2.996", "Ru 2.996 2.996 0", "Ru 2.996 -2.996 0", "Ru 2.996 0 2.996", "Ru 2.996 0 -2.996", "Ru -2.996 0 2.996", "Ru -2.996 2.996 0", "Ru 0 2.996 2.996", "Ru -2.996 -2.996 0", "Ru -2.996 0 -2.996"]}, "Sn on the Al site": {"place in the crystal, Å": [1.492, 1.492, 1.492], "nearest atoms, from there": ["Sn 0 0 0", "Ru 1.52 -1.52 -1.52", "Ru 1.52 1.52 -1.52", "Ru 1.52 -1.52 1.52", "Ru -1.52 -1.52 -1.52", "Ru -1.52 -1.52 1.52", "Ru -1.52 1.52 -1.52", "Ru -1.52 1.52 1.52", "Ru 1.52 1.52 1.52", "Al 3.02 0 0", "Al -3.02 0 0", "Al 0 0 3.02", "Al 0 0 -3.02", "Al 0 3.02 0", "Al 0 -3.02 0", "Al 0 2.992 -2.992", "Al 0 -2.992 2.992", "Al 0 -2.992 -2.992", "Al 2.992 2.992 0", "Al 2.992 -2.992 0", "Al 2.992 0 2.992", "Al 2.992 0 -2.992", "Al -2.992 0 2.992", "Al -2.992 2.992 0", "Al 0 2.992 2.992", "Al -2.992 -2.992 0", "Al -2.992 0 -2.992"]}}, "run_times": ["r²SCAN relaxation of the perfect crystal in our DFT code (2 atoms): 7 s on 8 vCPUs (AMD EPYC).", "r²SCAN relaxations from several starts, without symmetry, in our DFT code, 2 runs (64 atoms): 299 to 676 s each on 16 vCPUs (AMD EPYC, Intel Xeon Platinum 8488C).", "r²SCAN search for lower electronic states in our DFT code, 2 runs (64 atoms): 188 to 405 s each on 16 vCPUs (AMD EPYC 9R45, Intel Xeon).", "PBEsol stresses of the perfect crystal, for its volume, in our DFT code (2 atoms): 9 s on 8 vCPUs (AMD EPYC).", "PBEsol search for lower electronic states in our DFT code, 2 runs (64 atoms): 128 to 193 s each on 16 vCPUs (Intel Xeon).", "RPBE stresses of the perfect crystal, for its volume, in our DFT code (2 atoms): 11 s on 8 vCPUs (AMD EPYC).", "RPBE search for lower electronic states in our DFT code, 2 runs (64 atoms): 123 to 171 s each on 16 vCPUs (Intel Xeon, Intel Xeon 6975P-C).", "r²SCAN relaxation in our DFT code, 2 runs (216 atoms): 126 to 129 s each on 16 vCPUs (Intel Xeon, Intel Xeon 6975P-C).", "r²SCAN residual resistivity in our DFT code, 6 runs (64 to 216 atoms): 30 to 599 s each on 16 vCPUs (AMD EPYC, Intel Xeon, Intel Xeon 6975P-C).", "PBEsol residual resistivity in our DFT code, 2 runs (216 atoms): 150 to 416 s each on 16 vCPUs (AMD EPYC 9R45, Intel Xeon 6975P-C).", "RPBE residual resistivity in our DFT code, 2 runs (216 atoms): 357 to 403 s each on 16 vCPUs (Intel Xeon, Intel Xeon 6975P-C).", "LAK stresses of the perfect crystal, for its volume, in our DFT code (2 atoms): 10 s on 8 vCPUs (AMD EPYC).", "LAK residual resistivity in our DFT code, 2 runs (216 atoms): 177 to 215 s each on 16 vCPUs (AMD EPYC, AMD EPYC 9R45).", "r²SCAN single point on the perfect supercell in our DFT code, 2 runs (64 to 216 atoms): 7 to 30 s each on 16 vCPUs (AMD EPYC).", "PBEsol single point on the perfect supercell in our DFT code (216 atoms): 22 s on 16 vCPUs (AMD EPYC).", "RPBE single point on the perfect supercell in our DFT code (216 atoms): 27 s on 16 vCPUs (AMD EPYC).", "r²SCAN stresses of the perfect crystal, for its volume, in our DFT code (2 atoms): 10 s on 8 vCPUs (AMD EPYC)."]}